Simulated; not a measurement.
{"formula": "Zn2AlO2N", "space_group": "Cmc2_1", "property": "point defect", "of": {"defect": "O vacancy"}, "method": {"name": "r²SCAN supercell at one k-point, searched from several starting structures in PBEsol, corrected for its size, and set against HSE06's band edges", "program": "VASP 6.6.1, with our DFT code for the band edges and the permittivity, and pydefect 0.10.1 for the correction", "known_error": "Seven anion vacancies' levels were 0.6 eV from measured ones on average; formation energies were 0.5 eV off for Schottky and Frenkel pairs, nearly all in halides, and a like calculation of neutral oxygen vacancies was 0.8 eV off."}, "notes": ["Charges from +2 to 0 were calculated, in a supercell of 72 atoms whose images lie 9.5 Å apart. There, at one mean-value k-point, away from Γ, VASP relaxed seven defect structures with PBEsol, and then, with r²SCAN, the best at each charge that the defect held. A relaxation stops, often at its first step in the second functional, once it is predicted to gain under 4 meV more in the first or 8 meV in the second, and that gain is counted. One that runs out of steps may have up to 50 meV left. The size correction (after Kumagai and Oba) uses a static permittivity of 8.0 to 10.1 by axis.", "The remaining notes are on the crystal's structure and ground state.", "The gap of an oxide of Zn, Cd, In or tetravalent Sn in r²SCAN is often half the real one."], "caution": "Some of these results are doubtful; see the notes after them.", "structure": {"cell": {"a": 9.463, "b": 5.531, "c": 5.169}, "sites": [["Zn", "8b", 0.1594, 0.1751, 0], ["Al", "4a", 0, 0.3406, 0.4963], ["O", "8b", 0.1551, 0.1761, 0.6045], ["N", "4a", 0, 0.3548, 0.1405]], "relaxed_in": "r²SCAN", "starting_structure": "a calculated one from the Alexandria database"}, "values": {"host_band_gap_eV": 3.31, "stable_charges": [2, 0], "further_charges_may_be_stable": true, "transition_levels": [{"charges": "+2/0", "above_valence_band_eV": 1.53, "below_conduction_band_eV": 1.78}], "formation_energy_with_fermi_level_at_valence_band_top_eV": {"+2": -1.43, "+1": 0.14, "0": 1.63}, "formation_energy_with_fermi_level_in_mid_gap_eV": 1.63, "growth_for_these_energies": {"chemical_potentials_from_elements_at_0_K_eV": {"O": -3.43}, "in_equilibrium_with": ["the phases into which the crystal would decompose, in its place", "elemental Zn", "solid Zn₃N₂ from the Materials Project", "solid ZnAl₂O₄ from the Materials Project", "solid ZnAlON from OQMD"]}, "opposite_growth": {"chemical_potentials_from_elements_at_0_K_eV": {"O": -3.27}, "in_equilibrium_with": ["the phases into which the crystal would decompose, in its place", "elemental Zn", "solid Zn₃N₂ from the Materials Project", "solid ZnO from the Materials Project"], "adds_to_formation_energy_eV": 0.16}, "capture_of_a_carrier": {"charge_before": 2, "captures": "electron", "zero_phonon_line_eV": 1.74, "relaxation_energy_eV": 0.96, "mean_phonon_energy_meV": 35, "huang_rhys_factor": 27.1, "classical_barrier_to_nonradiative_capture_eV": 0.16, "emission_peak_if_radiative_eV": 0.78, "emission_width_at_300_K_eV": 0.56}}, "ground_state": {"method": "r²SCAN", "program": "our DFT code", "energy_above_hull_meV_per_atom": 10, "magnetic_order": "none"}, "notes_on_the_results": {"notes": ["Aligned by the mean electrostatic potential, HSE06's valence-band top lies 0.75 eV below r²SCAN's, and its conduction-band bottom 0.25 eV above r²SCAN's, whose gap is 2.31 eV with the supercell's settings. Unless it is said below, a deep level stays put while those edges move, so its depth changes by that edge's shift.", "The level (+2/0) takes more than one electron at once, but there the charge +1 lies 0.04 eV higher, so near that a negative U isn't shown.", "At a charge of +2, its nearest Al (at first 1.81 Å away) moves about 0.4 Å outwards, and its 3 nearest Zn (at first 2.01 to 2.04 Å away) move about 0.35 Å outwards. At a charge of 0, its nearest Al (at first 1.81 Å away) moves about 0.05 Å outwards, and its 3 nearest Zn (at first 2.01 to 2.04 Å away) move about 0.25 Å inwards.", "By these energies the crystal can't form from N₂ and O₂ at 1000 K and 1 bar (−1.03 eV for N and −1.10 eV for O), so, of the growths that its competing phases allow, the one that needs the least of those gases is taken, whether or not it is the best. These energies put the crystal 10 meV per atom above its competing phases of other formulas, which is within the functional's error, so it is taken as level with them, which narrows the chemical potentials' range or fixes them.", "At a charge of +2 the defect can capture an electron from the conduction-band bottom, which frees 1.74 eV. The atoms then move, by 4.3 amu^½ Å in mass-weighted distance, and give 0.96 eV to phonons, so the emission peaks at 0.78 eV. Of that relaxation, 0.24 eV is the correction for the cell's size, mostly for the ions' polarisation beyond it. The motion and its forces are only those within the cell. By the forces that set off that motion, the phonons' mean energy is 35 meV, and so the Huang–Rhys factor is 27. That makes the band 0.43 eV wide at half its height in the cold, and 0.56 eV at 300 K. The two states' parabolas cross 0.16 eV up, which is the classical barrier to capture without light. Any error in HSE06's gap passes into these energies. This capture is at the level (+2/+1), 1.57 eV above the valence-band top and 1.74 eV below the conduction-band bottom. That isn't among the levels above, since the state at a charge of +1 misses being stable by 0.04 eV where it comes nearest. In that state, with one unpaired electron and 60% of the atoms' spin on three Zn and four N, its nearest Al (at first 1.81 Å away) moves about 0.2 Å outwards, and its 3 nearest Zn (at first 2.01 to 2.04 Å away) move about 0.05 Å outwards. Stiff modes rule the phonons' mean energy, so the Huang–Rhys factor is a lower bound. In our tests in GaN, this method's emission peaks were 0.15 to 0.9 eV too low.", "No run was made at a negative charge, since the search stops where PBEsol shows no level of the defect's own for more electrons, so such a state isn't ruled out.", "With the Fermi level less than 0.72 eV above the valence-band top its energy is below zero, so it would form until it had pushed the Fermi level back.", "HSE06 often makes so wide a gap too narrow, by a few tenths of an eV or, in the widest, by over 2 eV, so levels may lie further from one edge or both than is given, and one just inside the true gap may be missed. The edges' error also passes into the formation energies of charged states, and of those with a shallow or localised carrier."]}, "run_times": {"this_property": ["Our DFT code, r²SCAN single point (12 atoms, 72 k-points): 8 s on 4 vCPUs (AMD EPYC).", "Our DFT code, HSE06 single point with band energies (12 atoms, 105 k-points, bands at 4 k-points): 80 s on 16 vCPUs (AMD EPYC).", "Our DFT code, r²SCAN single point with band energies (12 atoms, 126 k-points, bands at 4 k-points): 25 s on 4 vCPUs (Intel Xeon Platinum 8259CL).", "Our DFT code, r²SCAN DFPT Γ-point phonons, permittivity and Born charges with their ground state (12 atoms, 120 k-points, further k-points of its own for the field's response): 38 s on 16 vCPUs (AMD EPYC).", "pydefect, finite-size charge corrections, 8 runs: 2 to 3 s each on 4 vCPUs, summing to 18 s.", "Its runs, timed or not, include those on the perfect crystal, and any on an element, but not those behind its hull of competing phases."]}}